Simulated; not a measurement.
{"formula": "Y4CuAg3", "space_group": "P4/mmm", "property": "orbital make-up of the electronic states", "method": {"name": "r²SCAN, with Löwdin's projections of the states", "program": "our DFT code", "known_error": "In our tests on 61 crystals, our DFT code and VASP agreed within 0.05 eV on a centre and 1 point on a share nine times in ten, but another choice of orbitals often changes a share by 10 to 60% of itself, and typically moves a centre by 0.1 eV, or by 0.3 for an early metal's d and 0.7 for a metal's p."}, "notes": ["Our DFT code projects the states on free atoms' orbitals, made orthogonal by Löwdin's method, and our own script averages over energy, so counts and shares are approximate.", "A shell's centre is the mean energy of the middle 80% of its filled states, over all its element's atoms, and its marks are the means around their 10% and 90% points. Its count includes its share of the bonds, so a formally empty shell has one too.", "Energies are from the Fermi level, and states are counted down to −12 eV, or −17 for Y 4d. A shell may have gaps between its marks, so its centre is a mean and needn't be a level. Weight in a distant band can pull a mark far out, and the centre too.", "Densities of states are of both spins, and are converged to about 5%, except beside narrow peaks and in dips. Those at the Fermi level are averaged over about 0.1 eV, so beside a steep edge they take in its tail.", "The rest of the states lies in shells that aren't named, such as most elements' outer s, or in no orbital, as between the atoms. Most metals' empty p shells aren't projected on, so their neighbours' counts and shares take in part of that weight.", "The d shell of Y is wide enough to take in part of the neighbours' states, so its weight in the filled states and at the Fermi level can be too high."], "structure": {"cell": {"a": 3.58, "c": 14.402}, "sites": [["Y", "2g", 0, 0, 0.1163], ["Y", "2g", 0, 0, 0.3726], ["Cu", "1c", 0.5, 0.5, 0], ["Ag", "1d", 0.5, 0.5, 0.5], ["Ag", "2h", 0.5, 0.5, 0.2452]], "relaxed_in": "r²SCAN", "starting_structure": "a calculated one from the Alexandria database"}, "values": {"filled_shells": {"Y 4d": {"electrons_per_atom": 2.2, "centre_eV": -1.88, "lower_mark_eV": -5.0, "upper_mark_eV": -0.3}, "Cu 3d": {"electrons_per_atom": 9.7, "centre_eV": -3.04, "lower_mark_eV": -3.4, "upper_mark_eV": -2.6}, "Ag 4d": {"electrons_per_atom": 9.7, "centre_eV": -5.26, "lower_mark_eV": -5.6, "upper_mark_eV": -4.7}}, "states_at_the_fermi_level_per_eV_per_atom": 0.55, "mean_states_per_eV_per_atom_in_ranges_from_the_fermi_level": {"−1.5 to 0 eV": 0.59, "−0.3 to 0 eV": 0.59, "0 to 0.3 eV": 0.58, "0 to 1.5 eV": 0.8}, "shares_at_the_fermi_level_percent": {"Y 4d": 68, "Ag 4d": 4, "Cu 3d": 2, "the rest": 27}, "states_at_the_fermi_level_per_eV_per_atom_of_its_element": {"Y 4d": 0.75, "Cu 3d": 0.098, "Ag 4d": 0.052}}, "ground_state": {"method": "r²SCAN", "program": "our DFT code", "energy_above_hull_meV_per_atom": 8, "magnetic_order": "none"}, "notes_on_the_results": {"notes": ["Within 1.5 eV of the Fermi level the density of states, per eV and atom and averaged over about 0.1 eV, is highest (1.87) at +0.65 eV. It stays above half of that from +0.43 to +0.83 eV. Within 1.5 eV of the Fermi level it is lowest (0.11) at +1.10 eV."]}, "run_times": {"this_property": ["Our DFT code, r²SCAN single point with density of states (8 atoms, 300 k-points, 1,620-point k-mesh for the density of states): 16 s on 16 vCPUs (AMD EPYC)."]}}